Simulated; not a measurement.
{"formula": "CsMoCl6", "space_group": "R3m", "property": "band gap", "method": {"name": "HSE06, without phonons or spin–orbit coupling", "program": "dft", "known_error": "In our one test on a magnet of a 4d or 5d metal HSE06's gap was about 2 eV wider than the measured one, and in 44 magnetic insulators of 3d metals it missed by 0.7 eV on average."}, "notes": ["The least direct gap is taken within one spin.", "HSE06's band edges were sought on its k-mesh, at points where the ground state's bands lie at or near their edges, and where its own levels pointed to a narrower gap. So a place that symmetry doesn't fix is usually taken from those bands, and is only rough.", "An atomic sphere holds only a third to three quarters of a 4d or 5d ion's spin.", "Coordinates of k are in the reciprocal axes of the conventional cell.", "The remaining notes are on the crystal's structure and ground state.", "r²SCAN+U+rVV10 can choose the wrong magnetic order, or give one to a crystal that really has none.", "With a U, an order of the d orbitals can distort a crystal far more than it really does."], "caution": "Some of these results are doubtful; see the notes after them.", "values": {"band_gap_eV": 1.38, "gap_type": "indirect", "valence_top_at": "near k = (0.29, 0.42, 0.5)", "conduction_bottom_at": "Γ", "least_direct_gap_eV": 1.5, "least_direct_gap_at": "near k = (0, 0.46, 0.15)", "sizes_of_the_largest_moments_within_atomic_spheres_μB": {"Mo": 0.7}}, "structure": {"cell": {"a": 7.108, "c": 17.384}, "sites": [["Cs", "3a", 0, 0, 0], ["Mo", "3a", 0, 0, 0.249], ["Cl", "9b", 0.156, 0.844, 0.3265], ["Cl", "9b", 0.1769, 0.8231, 0.8389]], "relaxed_in": "r²SCAN+U+rVV10 (U = 2.7 eV on Mo)", "starting_structure": "a calculated one, made by putting other elements into a structure from the Materials Project or the Crystallography Open Database and relaxing it with the learned potential PET-OMat"}, "ground_state": {"method": "r²SCAN+U+rVV10", "program": "dft", "energy_above_hull_meV_per_atom": 38, "band_gap_eV": 0.99, "magnetic_order": "ferromagnetic"}, "notes_on_the_results": {"notes": ["Those differ slightly, which adds to the error of any difference between the runs, and can by itself fail a check.", "Both edges belong to the majority spin.", "The remaining notes are on the crystal's structure and ground state.", "The crystal's structure is within 0.1 Å of space group F-43m.", "The crystal's relaxation began in space group F-43m with 8 atoms in the primitive cell, and didn't keep that symmetry.", "Another structure of this formula, one built by analogy with a form of CsWCl₆, in space group C2/c, lies 36 meV per atom below the crystal.", "The gap in r²SCAN+U+rVV10 may be too narrow, but a U on Mo or W can also open a gap in a crystal that is really a metal."]}, "run_times": {"this_property": ["HSE06 single point with band energies, 2 runs (8 atoms, 3×3×3 k-mesh, bands at 5 k-points, spin-polarised): 19 to 28 s each on 16 vCPUs (AMD EPYC).", "PBEsol+U single point, 2 runs (8 atoms, 2×2×2 k-mesh, spin-polarised): 6 to 20 s each on 4 vCPUs (Intel Xeon).", "PBEsol+U search for the lowest filling of the orbitals (8 atoms, 2×2×2 k-mesh, spin-polarised, light settings): 32 s on 4 vCPUs (Intel Xeon).", "PBEsol+U single point (8 atoms, 2×2×2 k-mesh, spin-polarised): 5 s on 4 vCPUs (Intel Xeon).", "Together these used 17 vCPU-minutes."]}}